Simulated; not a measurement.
{"material": "amorphous Si₆₅Al₂₃Ba₁₂ oxynitride with 19% N", "nominal_atomic_percent": {"Al": 8.81, "Ba": 4.59, "N": 11.73, "O": 49.99, "Si": 24.89}, "how_its_cells_were_made": "The learned potential PET-MAD-S 1.6 cooled 6 melts of about 98 atoms (starting temperature 3700 to 4300 K) at 81 to 95 K/ps, with its pressure corrected to DFT's, to 45% of their starting temperature, and then to 300 K in a few ps. VASP, in r²SCAN+rVV10 without spin, then relaxed each glass's atoms and volume at 0 K. Springs kept the hot anions from pairing. So fast a quench leaves more disorder than a real glass has, and the composition may really crystallise or unmix.", "cell": "Number 4 of 6. One cell's values scatter about the glass's.", "atoms_in_the_cell": {"Al": 8, "Ba": 5, "N": 12, "O": 49, "Si": 25}, "structure": {"method": "A learned potential's quench, last relaxed in r²SCAN+rVV10 by our DFT code.", "cubic_cell_side_angstrom": 11.044, "positions_angstrom": {"Al": [[6.55, 3.41, 7.19], [9.66, 2.07, 5.75], [7.33, 7.18, 0.28], [0.35, 3.9, 3.06], [7.6, 0.23, 4.73], [6.47, 2.16, 0.69], [10.63, 2.78, 0.6], [0.92, 9.08, 8.55]], "Ba": [[4.7, 4.33, 3.03], [1.69, 7.15, 4.64], [4.02, 6.63, 8.94], [1.95, 0.59, 3.17], [5.11, 10.15, 9.78]], "N": [[3.38, 9.38, 5.0], [0.39, 6.81, 7.51], [3.64, 0.32, 6.83], [11.02, 2.83, 4.66], [9.59, 10.21, 10.98], [2.05, 4.99, 9.04], [6.04, 7.42, 1.69], [1.19, 9.35, 1.16], [1.08, 2.34, 9.69], [5.72, 0.03, 4.68], [8.34, 10.84, 8.96], [10.5, 4.18, 8.39]], "O": [[10.59, 5.38, 2.55], [8.15, 8.77, 2.4], [0.7, 6.77, 0.65], [5.12, 1.29, 0.06], [6.52, 4.7, 5.85], [9.29, 5.52, 5.4], [3.7, 6.78, 3.02], [2.62, 2.5, 5.59], [3.34, 3.28, 10.78], [10.08, 7.93, 4.12], [6.67, 2.33, 2.41], [3.39, 7.77, 0.6], [4.33, 9.43, 2.51], [5.98, 8.53, 4.2], [8.92, 7.71, 6.56], [10.31, 10.3, 2.64], [7.98, 4.09, 3.66], [1.87, 4.44, 3.96], [8.96, 6.67, 0.78], [2.78, 0.66, 10.98], [1.38, 4.6, 6.48], [8.57, 9.87, 4.62], [10.29, 4.66, 10.99], [1.8, 8.15, 9.73], [8.4, 3.26, 6.22], [5.78, 4.34, 8.52], [7.71, 6.86, 4.09], [9.74, 1.99, 10.0], [0.91, 10.68, 9.31], [8.09, 4.17, 9.74], [3.99, 8.9, 7.76], [7.19, 2.1, 8.22], [10.06, 8.71, 8.71], [7.69, 1.06, 0.26], [7.59, 8.51, 10.14], [3.27, 2.7, 8.23], [3.65, 2.1, 2.11], [9.13, 6.37, 8.96], [6.23, 10.88, 7.36], [0.3, 0.79, 0.68], [6.37, 6.16, 10.26], [1.53, 9.42, 6.95], [9.27, 2.76, 1.74], [0.89, 3.07, 1.67], [8.56, 1.55, 4.03], [10.57, 1.71, 7.3], [8.37, 0.71, 6.29], [5.17, 2.2, 6.43], [6.08, 3.78, 0.21]], "Si": [[1.3, 0.76, 10.35], [4.34, 7.81, 1.98], [9.48, 4.89, 9.52], [10.86, 10.23, 1.06], [0.83, 5.22, 7.91], [1.72, 8.03, 0.31], [8.85, 0.63, 10.37], [10.38, 5.96, 1.07], [8.01, 4.49, 5.23], [3.1, 9.69, 6.65], [8.86, 9.37, 9.69], [6.53, 4.59, 9.94], [4.78, 9.63, 4.13], [3.7, 1.9, 0.54], [8.17, 2.66, 2.89], [10.74, 2.51, 8.66], [3.5, 2.0, 6.85], [9.34, 9.25, 3.4], [7.62, 0.65, 7.72], [1.38, 3.56, 5.27], [2.42, 3.45, 9.45], [9.89, 7.27, 7.82], [6.92, 7.89, 3.07], [5.23, 0.46, 6.23], [9.0, 7.07, 5.06]]}}, "density": {"method": "The volume that VASP's r²SCAN+rVV10 gave after the learned potential's quench.", "known_error": "It was 4% from the measured density (root mean square) in 45 oxide glasses and dense films.", "g_per_cm3": 3.15}, "thermal_conductivity": {"method": "Calculated by the harmonic theory of Allen and Feldman, in r²SCAN+rVV10 without spin, by our plane-wave PAW DFT code. That relaxed the cell's atoms again at its volume, to 0.003 eV/Å, and found its force constants by perturbation theory, at 500 eV and Γ. They were interpolated to 4×4×4 wavevectors, with the long-ranged forces of the Born charges. A mode's diffusivity sums its couplings to the others by the heat flux, and we gave that sum's delta function a Gaussian's standard deviation of 1.5 meV, which is four spacings of the lower half of the modes. The modes have Bose–Einstein statistics, and the structure is frozen at every temperature. Anharmonicity, the long free paths of sound waves, any electrons' heat and a film's interfaces are left out.", "known_error": "It usually reads low, and it failed its check on films. For about 55 bulk oxide glasses at room temperature, it gave a median 0.8 of the measured value, and 0.65 to 1.1 for eight in ten. About a quarter of those were measured as diffusivities, which we multiplied by our own heat capacities. For 19 oxide and nitride films the median was 0.8 too, but that range was 0.5 to 1.6, and it predicted the changes between one laboratory's films no better than assuming none. In–Zn and In–Ga–Zn oxides read 0.45 to 0.75, and no oxide of Hf or Zr could be checked. Other temperatures are nearly unchecked, and the cold values can be much lower still, as Si₃N₄'s was at 100 K.", "cautions": ["Some of these results are doubtful; see the notes after them."], "at_300_k_w_per_m_k": 0.864, "along_x_y_and_z_at_300_k_w_per_m_k": [0.793, 0.857, 0.941], "by_temperature_w_per_m_k": {"100 K": 0.408, "150 K": 0.584, "200 K": 0.708, "250 K": 0.797, "300 K": 0.864, "400 K": 0.953, "500 K": 1.01, "600 K": 1.04}, "notes_on_the_results": {"cautions": ["In this cell, some interpolated modes away from Γ are imaginary, and are left out."]}}, "dielectric_response": {"method": "Perturbation theory in r²SCAN+rVV10 by our DFT code, on a shifted 2×2×2 mesh, with the ions' part from the harmonic modes at Γ. One soft mode can dominate that part in a cell.", "known_error": "These weren't themselves checked against measurements. In 356 oxide cells both constants were a median 2% above those of a method in VASP, whose static constant erred by about 25% against measured oxides. That one was 1.6 to 1.8 times too high for five of nine films with much La or Zr, and only 0.4 to 0.6 of the four highest measured constants, those of Nb₂O₅, SrTa₂O₆, LaLuO₃ and a bismuth borate.", "electronic_dielectric_constant": 2.78, "static_dielectric_constant": 10.8, "mean_born_charges_e": {"Al": 2.83, "Ba": 2.66, "N": -2.1, "O": -1.8, "Si": 3.09}}, "run_times": ["r²SCAN+rVV10 relaxation, perturbation theory with a field and Allen–Feldman sums in our DFT code (99 atoms): 389 s on 16 vCPUs (AMD EPYC)."]}